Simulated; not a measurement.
{"formula": "MgNb2O6", "space_group": "Pbcn", "property": "point defect", "of": {"defect": "interstitial H"}, "method": {"name": "r²SCAN supercell at one k-point, searched from several starting structures in PBEsol, corrected for its size, and set against HSE06's band edges, with the energies of the states that are stable or nearly so from a larger supercell of 288 atoms", "program": "VASP 6.6.1, with our DFT code for the band edges and the permittivity, and pydefect 0.10.1 for the correction", "known_error": "This sort of defect wasn't checked systematically, but donors' levels deeper than 0.1 eV were 0.4 eV from measured ones on average, and anion vacancies' 0.6 eV; formation energies were 0.5 eV off for Schottky and Frenkel pairs, nearly all in halides, and a like calculation of neutral oxygen vacancies was 0.8 eV off; those tests had no larger supercell."}, "notes": ["Charges from +1 to −1 were calculated, in a supercell of 144 atoms whose images lie 11.4 Å apart. There, at one mean-value k-point, away from Γ, VASP relaxed 22 defect structures with PBEsol, and then, with r²SCAN, the best at each charge that the defect held. A relaxation stops, often at its first step in the second functional, once it is predicted to gain under 4 meV more in the first or 8 meV in the second, and that gain is counted. One that runs out of steps may have up to 50 meV left. The size correction (after Kumagai and Oba) uses a static permittivity of 14 to 32 by axis.", "The remaining notes are on the crystal's structure and ground state.", "In a wide-gap oxide of Ti, V, Nb, Ta, Mo or W, the gap in r²SCAN is typically 0 to 15% below the measured edge of absorption, by our tests."], "values": {"host_band_gap_eV": 5.2, "stable_charges": [1, 0, -1], "transition_levels": [{"charges": "+1/0", "above_valence_band_eV": 4.21, "below_conduction_band_eV": 0.99}, {"charges": "0/-1", "above_valence_band_eV": 5.03, "below_conduction_band_eV": 0.17}], "formation_energy_with_fermi_level_at_valence_band_top_eV": {"+1": -2.63, "0": 1.58, "-1": 6.61}, "formation_energy_with_fermi_level_in_mid_gap_eV": -0.03, "growth_for_these_energies": {"favours_the_defect": "most", "chemical_potentials_from_elements_at_0_K_eV": {"H": -0.71}, "in_equilibrium_with": ["H₂ gas at 1000 K and 1 bar"]}, "unpaired_electrons": {"+1": 0, "0": 1, "-1": 0}, "capture_of_a_carrier": {"charge_before": 0, "captures": "hole", "zero_phonon_line_eV": 4.21, "relaxation_energy_eV": 0.67, "mean_phonon_energy_meV": 84, "huang_rhys_factor": 7.9, "classical_barrier_to_nonradiative_capture_eV": 4.66, "emission_peak_if_radiative_eV": 3.54, "emission_width_at_300_K_eV": 0.58}}, "structure": {"cell": {"a": 14.218, "b": 5.716, "c": 5.028}, "sites": [["Mg", "4c", 0, 0.1655, 0.25], ["Nb", "8d", 0.1597, 0.3161, 0.748], ["O", "8d", 0.0793, 0.1154, 0.5904], ["O", "8d", 0.0958, 0.3948, 0.0714], ["O", "8d", 0.2444, 0.375, 0.4202]], "relaxed_in": "r²SCAN", "starting_structure": "a measured one from the Crystallography Open Database"}, "ground_state": {"method": "r²SCAN", "program": "our DFT code", "energy_above_hull_meV_per_atom": 0, "magnetic_order": "none"}, "notes_on_the_results": {"notes": ["Aligned by the mean electrostatic potential, HSE06's valence-band top lies 0.74 eV below r²SCAN's, and its conduction-band bottom 0.42 eV above r²SCAN's, whose gap is 4.05 eV with the supercell's settings. Unless it is said below, a deep level stays put while those edges move, so its depth changes by that edge's shift.", "With r²SCAN, VASP also relaxed the states that are stable or nearly so in a larger supercell, of 288 atoms whose images lie 15.2 Å apart, and corrected them likewise. That changed their energies by 0.00 eV at +1, −0.02 eV at 0 and +0.02 eV at −1. The results include those changes, while the structures, the relaxation that follows a capture and any other state's energy are the first cell's. Counting from the valence-band top, the first cell alone gave (+1/0) at 4.22 eV; (0/−1) at 4.99 eV.", "At a charge of +1, it has 1 O at 1.03 Å. At a charge of 0, with one unpaired electron and 66% of the atoms' spin on one Nb, it has 1 O at 1.01 Å. At a charge of −1, it has 1 Nb at 1.72 Å and 1 O at 2.09 Å.", "At a charge of 0 the defect can capture a hole from the valence-band top, which frees 4.21 eV. The atoms then move, by 1.3 amu^½ Å in mass-weighted distance, and give 0.67 eV to phonons, so the emission peaks at 3.54 eV. Of that relaxation, 0.23 eV is the correction for the cell's size, mostly for the ions' polarisation beyond it. The motion and its forces are only those within the cell. By the forces that set off that motion, the phonons' mean energy is 84 meV, and so the Huang–Rhys factor is 7.9. That makes the band 0.56 eV wide at half its height in the cold, and 0.58 eV at 300 K. The two states' parabolas cross 4.7 eV up, which is the classical barrier to capture without light. Any error in HSE06's gap passes into these energies. Stiff modes rule the phonons' mean energy, so the Huang–Rhys factor is a lower bound. The hole is taken from its band's edge, though by this method it first traps itself in this crystal, by 0.61 eV, which would lower the zero-phonon line by as much. In our tests in GaN, this method's emission peaks were 0.15 to 0.9 eV too low.", "H₂ is taken as no richer than at 1000 K and 1 bar, and all else is at 0 K. Steam and hydrogen's other gaseous compounds are counted only as solids at 0 K, so in a crystal that hydrogen reduces easily the true formation energy is higher. With the Fermi level less than 2.63 eV above the valence-band top its energy is below zero, so it would form until it had pushed the Fermi level back.", "The level (0/−1) lies inside r²SCAN's own conduction band, and would leave the gap if it moved with that edge to HSE06's. By this method, the last electron at a charge of −1 is bound hardly more deeply, if at all, than one that traps itself in the perfect crystal, which gains 0.65 eV with its self-interaction avoided. So it may belong or pass to the host, and that charge may not be stable. Only its likeliest places were calculated, so a lower one may have been missed. Only the nearest neighbours are listed, so longer bonds may be left out. In such a compound of Nb, HSE06's gap may be too wide as well as too narrow, and the levels' depths err with it. The edges' error also passes into the formation energies of charged states, and of those with a shallow or localised carrier."]}, "run_times": {"this_property": ["Our DFT code, r²SCAN single point (36 atoms, 24 k-points): 10 s on 4 vCPUs (AMD EPYC 9R45).", "Our DFT code, HSE06 single point with band energies (36 atoms, 18 k-points, bands at 6 k-points): 3.7 min on 16 vCPUs (AMD EPYC).", "Our DFT code, r²SCAN single point with band energies (36 atoms, 50 k-points, bands at 4 k-points): 7 s on 16 vCPUs (AMD EPYC).", "Our DFT code, r²SCAN DFPT Γ-point phonons, permittivity and Born charges with their ground state (36 atoms, 24 k-points, further k-points of its own for the field's response): 1.8 min on 16 vCPUs (Intel Xeon).", "pydefect, finite-size charge corrections, 26 runs: 2 to 5 s each on 4 vCPUs, summing to 68 s.", "Its runs, timed or not, include those on the perfect crystal, and any on an element, but not those behind its hull of competing phases."]}}